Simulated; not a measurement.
{"formula": "Y4NiSb", "space_group": "P2_1/m", "property": "a calculation that gave no result", "of": {"calculation": "the spins' linear response", "settings": {"transition": "Curie", "functional": "r2SCAN"}}, "method": {"name": "the spins' linear response, for the crystal as relaxed in r²SCAN", "program": "dft"}, "caution": "The crystal's structure or ground state is in some doubt; see the notes after the results.", "structure": {"cell": {"a": 6.121, "b": 6.605, "c": 8.49, "beta": 109.36}, "sites": [["Y", "2e", 0.053, 0.25, 0.4097], ["Y", "2e", 0.1019, 0.25, 0.8806], ["Y", "4f", 0.4895, -0.0009, 0.2945], ["Ni", "2e", 0.7568, 0.25, 0.5688], ["Sb", "2e", 0.7061, 0.25, 0.0463]], "relaxed_in": "r²SCAN", "starting_structure": "a calculated one from the Alexandria database"}, "ground_state": {"method": "r²SCAN", "program": "dft", "energy_above_hull_meV_per_atom": 69, "magnetic_order": "ferromagnetic", "kind_of_order_is_decided_in_this_method": false}, "notes_on_the_results": {"notes": ["The calculation in r²SCAN gave no ordering temperature. The response couldn't be completed, as happens where a moment dies on the finer mesh or the state is unstable, so there are no values.", "The remaining notes are on the crystal's structure and ground state.", "DFT often gives a metal weak moments that the real one lacks, so this one's may not be real."]}, "run_times": {"this_calculation": ["r²SCAN single point (12 atoms, 48 k-points, spin-polarised, light settings): 23 s on 4 vCPUs (AMD EPYC).", "r²SCAN single point with exchange couplings, stopped by an error (12 atoms, 288 k-points, spin-polarised): 3.0 min on 16 vCPUs (AMD EPYC).", "Together these used 50 vCPU-minutes."]}}